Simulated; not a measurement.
{"formula": "PdSbO4", "space_group": "I4_1md", "property": "magnetic ordering temperature, exchange couplings and magnons", "method": {"name": "r²SCAN linear response, with a classical Monte Carlo", "program": "The DFT code and UppASD 6.0.2"}, "notes": ["These values belong to the calculated collinear order, which may well not be the real one, and another order would have others.", "The spins are turned slightly, with all the electrons free to relax, and the energy is mapped on E = −Σ J e·e over pairs of unit vectors, so a positive J favours parallel spins.", "The Curie–Weiss temperature is much rougher than an ordering temperature, and can have the wrong sign where couplings compete.", "A coupling's neighbours are the number of such pairs that an atom of its first site has, on average.", "The values leave out spin–orbit coupling.", "The remaining notes are on the crystal's structure and ground state.", "Without a U, r²SCAN can turn an insulating oxide or halide with moments into a metal.", "r²SCAN can give a metal moments that are too large, or that the real one lacks, and can choose the wrong order."], "caution": "Some of these results are doubtful; see the notes after them.", "values": {"curie_temperature_K": null, "mean_field_temperature_K": 449, "curie_weiss_temperature_K": 449, "model_keeps_the_order": true, "magnon_bandwidth_meV": 459, "mean_spins_with_what_they_induce_μB": {"Pd": 1.0}, "chief_couplings": [{"pair": "Pd–Pd", "distance_Å": 3.67, "neighbours": 4, "J_meV": 31.5}, {"pair": "Pd–Pd", "distance_Å": 5.65, "neighbours": 8, "J_meV": -1.5}, {"pair": "Pd–Pd", "distance_Å": 5.8, "neighbours": 4, "J_meV": -1.0}, {"pair": "Pd–Pd", "distance_Å": 6.35, "neighbours": 2, "J_meV": 9.0}, {"pair": "Pd–Pd", "distance_Å": 6.61, "neighbours": 2, "J_meV": 5.8}, {"pair": "Pd–Pd", "distance_Å": 6.61, "neighbours": 2, "J_meV": -0.2}, {"pair": "Pd–Pd", "distance_Å": 8.59, "neighbours": 4, "J_meV": -1.6}, {"pair": "Pd–Pd", "distance_Å": 9.17, "neighbours": 4, "J_meV": -3.4}, {"pair": "Pd–Pd", "distance_Å": 9.17, "neighbours": 4, "J_meV": -0.2}]}, "structure": {"cell": {"a": 6.613, "c": 6.346}, "sites": [["Pd", "4a", 0, 0, 0], ["Sb", "4a", 0, 0, 0.4894], ["O", "8b", 0, 0.1931, 0.2518], ["O", "8b", 0, 0.1935, 0.7305]], "relaxed_in": "r²SCAN", "starting_structure": "a calculated one from the Open Quantum Materials Database"}, "ground_state": {"method": "r²SCAN", "program": "dft", "energy_above_hull_meV_per_atom": 0, "magnetic_order": "ferromagnetic"}, "notes_on_the_results": {"notes": ["An oxide or a halide without a gap is often a false metal, whose couplings can be far from the real crystal's.", "In this calculation it is a metal.", "All of one atom's couplings add up to: Pd +116 meV. The model fades them out between 12 and 24 Å, and each sum is of the faded ones, though the chief couplings are given whole.", "In the model this order is stable against every small turn, so no spiral, canting or other order lies lower.", "In a classical Monte Carlo (UppASD) it orders at 235 K, against 449 K in mean field. In one direction the order has next to no stiffness, so the Monte Carlo's figure depends much on the shape of the sample that was simulated, and isn't given as a value.", "The magnons are from linear spin-wave theory without anisotropy, and the stiffness D of ħω = Dq² is 105 meV Å², the geometric mean of three principal values that run from 6.2 to 430. That is an exchange stiffness A of 0.61 pJ/m. But the long waves depend too much on distant couplings for that to be given as a value. The higher magnons would be broadened by the electrons' spin flips. The model holds these small moments at a fixed size, so its magnons may be far off.", "The response is on a k-mesh of 729 points, with a smearing of 0.1 eV.", "A metal's distant couplings converge slowly. In our test on 142 metals of up to 16 atoms, by the force theorem, a k-mesh 1.5 times as fine, with the couplings faded out by 36 Å, changed the mean-field temperature by a median 1%. It changed those stiffnesses and magnon speeds that we would give as values by a median 3%, and one in ten by over 14%, and it reversed the order's stability against small turns in 9 of the metals."]}, "run_times": {"this_property": ["r²SCAN single point (12 atoms, 5×5×5 k-mesh, spin-polarised, light settings): 13 s on 4 vCPUs (Intel Xeon).", "r²SCAN single point with exchange couplings (12 atoms, 9×9×9 k-mesh, spin-polarised): 4.2 min on 8 vCPUs (Intel Xeon).", "UppASD, classical Heisenberg Monte Carlo temperature scan with the model's ground state and spin waves (2 spins and 822 couplings per cell, supercells of some thousands of spins): 5.1 min on 2 vCPUs (AMD EPYC).", "Together these used 45 vCPU-minutes."]}}